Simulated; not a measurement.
{"formula": "K8I3BrCl4", "space_group": "R-3m", "property": "electric field gradients and quadrupole couplings", "method": {"name": "r²SCAN+rVV10", "program": "dft", "known_error": "In our tests on 74 crystals, 83 quadrupole couplings of various elements lay typically 10% from the measured ones, and within 25% four times in five, though small ones can be far off."}, "notes": ["The gradients are for atoms at rest. Vzz is the tensor's principal value of largest size. A coupling is the size of eQVzz/h, for the isotope's tabulated quadrupole moment Q (Stone, IAEA, INDC(NDS)-0833, 2021). A site's number counts its element's sites in the structure's order.", "Spin–orbit coupling is left out, which can move the gradients at and beside I. In our tests it moved some heavy elements' by next to nothing, and Bi's in Bi₂Se₃ by over half.", "The remaining notes are on the crystal's structure and ground state.", "The gap of a halide in r²SCAN+rVV10 is typically 25 to 35% too narrow, by our tests.", "With spin–orbit coupling a gap in r²SCAN+rVV10 is usually too narrow, so it needn't be nearer the real one than the gap without."], "structure": {"cell": {"a": 9.272, "c": 22.8}, "sites": [["K", "6c", 0, 0, 0.2604], ["K", "18h", 0.1628, 0.8372, 0.5914], ["I", "9d", 0.5, 0, 0.5], ["Br", "3b", 0, 0, 0.5], ["Cl", "3a", 0, 0, 0], ["Cl", "9e", 0.5, 0, 0]], "relaxed_in": "r²SCAN+rVV10", "starting_structure": "a calculated one from the Alexandria database"}, "values": {"sites": {"K1": {"Vzz_1e21_V_per_m2": 0.174, "asymmetry": 0.0, "isotope": "39K", "quadrupole_coupling_size_MHz": 0.253, "highest_NQR_line_MHz": 0.127}, "K2": {"Vzz_1e21_V_per_m2": 0.27, "asymmetry": 0.63, "isotope": "39K", "quadrupole_coupling_size_MHz": 0.391, "highest_NQR_line_MHz": 0.208}, "I": {"Vzz_1e21_V_per_m2": 4.54, "asymmetry": 0.46, "isotope": "127I", "quadrupole_coupling_size_MHz": 75.5, "highest_NQR_line_MHz": 21.8}, "Br": {"Vzz_1e21_V_per_m2": 3.46, "asymmetry": 0.0, "isotope": "79Br", "quadrupole_coupling_size_MHz": 25.8, "highest_NQR_line_MHz": 12.9}, "Cl1": {"Vzz_1e21_V_per_m2": -1.28, "asymmetry": 0.0, "Vzz_axis": "along c", "isotope": "35Cl", "quadrupole_coupling_size_MHz": 2.52, "highest_NQR_line_MHz": 1.26}, "Cl2": {"Vzz_1e21_V_per_m2": -1.01, "asymmetry": 0.55, "Vzz_axis": "at 51° to its shortest bond (to K)", "isotope": "35Cl", "quadrupole_coupling_size_MHz": 1.99, "highest_NQR_line_MHz": 1.05}}}, "ground_state": {"method": "r²SCAN+rVV10", "program": "dft", "energy_above_hull_meV_per_atom": 19, "magnetic_order": "none"}, "notes_on_the_results": {"notes": ["By Löwdin's projections, Cl1's p orbital along the axis of Vzz holds 1.94 electrons, and the two across it 1.93 each on average; Cl2's p orbital along the axis of Vzz holds 1.94 electrons, and the two across it 1.93 each on average. These counts move charge from anions to cations, so they compare only between sites with like neighbours, and to about 0.03 electron. In our tests an imbalance of under 0.2 electron followed the gradient poorly."]}, "run_times": {"this_property": ["r²SCAN+rVV10 single point with electric field gradients (16 atoms, 4×4×4 k-mesh): 31 s on 4 vCPUs (Intel Xeon).", "r²SCAN+rVV10 single point (16 atoms, 4×4×4 k-mesh): 43 s on 4 vCPUs (Intel Xeon).", "Together these used 4.9 vCPU-minutes."]}}